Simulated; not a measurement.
{"formula": "IrPd2Al3", "space_group": "P4/mmm", "property": "Bader charges", "method": {"name": "r²SCAN, with Bader's analysis of the density", "program": "our DFT code", "known_error": "In our tests on over 100 crystals, our DFT code's and VASP's mean charges of an element differed by 0.01 e in the median, and by about 0.3 e at most, in perchlorates, where our DFT code's match a calculation with all the electrons."}, "notes": ["Sites are numbered by element in the order of the structure's list, and are given only where an element's atoms differ by 0.05 e or more.", "A Bader charge is not an oxidation state: in a salt it's usually smaller, and in an alloy it also counts how the atoms share the space.", "Our own script averages the atoms' charges, and gives any maximum of the density on a bond between two like atoms of a non-metal or metalloid to those atoms.", "Electrons between the atoms, as in an electride, count as an atom's unless the density has a maximum there.", "The values leave out spin–orbit coupling."], "values": {"mean_charges_e": {"Ir": -2.54, "Pd": -1.73, "Al": 2.0}, "charges_of_unlike_sites_e": {"Al1": 1.79, "Al2": 2.11}, "mean_basin_volumes_Å3": {"Ir": 24.2, "Pd": 21.3, "Al": 5.6}}, "structure": {"cell": {"a": 2.968, "c": 9.493}, "sites": [["Ir", "1a", 0, 0, 0], ["Pd", "2g", 0, 0, 0.3296], ["Al", "1d", 0.5, 0.5, 0.5], ["Al", "2h", 0.5, 0.5, 0.1618]], "relaxed_in": "r²SCAN", "starting_structure": "a calculated one from the Alexandria database"}, "ground_state": {"method": "r²SCAN", "program": "our DFT code", "energy_above_hull_meV_per_atom": 29, "magnetic_order": "none"}, "run_times": {"this_property": ["Our DFT code, r²SCAN single point with Bader charges (6 atoms, 1,152 k-points): 20 s on 4 vCPUs (AMD EPYC)."]}}